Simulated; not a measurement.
{"subject": "Segregation of Cu in place of Si to the coincidence interface of tetragonal MoSi2(110) with O-terminated α-quartz SiO2(0001)", "series": ["Guests in place of Si at the coincidence interface of tetragonal MoSi2(110) with O-terminated α-quartz SiO2(0001), in which the guest changes", "Cu in place of Si at the interfaces of MoSi2 (C11b), in which the other material or the faces that meet changes"], "method": "Plane-wave PAW r²SCAN, at a cutoff of 540 eV, with no spin–orbit coupling, zero-point energy or entropy. The periodic cell has 260 sites and one guest for every 1.59 nm² of the interface, 13.6 Å from its images. Its size is fixed, and its second interface, whose atoms are held, is 11.6 Å away across the MoSi2. The learned potential PET-MAD proposed forms at the interface from 94 starts. r²SCAN relaxed 8 of those forms, mostly the likeliest to be lowest. The perfect crystal, in a cell of 81 sites, was searched likewise. Throughout, the perfect crystal included, the guest replaces one Si atom. It may prefer another sort of site, which isn't compared here. A guest beside a vacancy wasn't tried, and a large one may lie lower there. Nor was it tried on the sites of the SiO2 or inside that, where it may lie lower. Relaxations ran to 0.015 eV/Å, looser than the program's default, on 2 k-points with a Gaussian smearing of 0.25 eV. Each energy is a single point on 16 k-points, at a smearing of 0.15 eV, with a search for lower electronic states, extrapolated to no smearing. In those the program solves a few k-points and interpolates to the rest, which isn't its default, and the search's trials take a coarser mesh. The other cells' meshes are about as dense. The other methods are such single points on r²SCAN's lowest structures, scaled to their own volume of MoSi2: PBEsol (510 eV, lengths × 0.9978) and RPBE (510 eV, lengths × 1.0101). Neighbours are an element's atoms up to 1.25 times as far as its nearest. A segregation energy is a form's energy less that of the guest's lowest form in the perfect crystal, so a negative one means that the interface binds it. The perfect crystal's lowest form was also relaxed in r²SCAN in a cell of 432 sites. That changes its lowest energy by -0.34 eV in r²SCAN, -0.26 eV in PBEsol and -0.27 eV in RPBE, and the segregation energies count from there. Whether the guest would dissolve or precipitate isn't tested.", "known_errors": "In our tests on 6 cases at interfaces, twice the area moved the lowest segregation energy by 0.04 eV on average (8% of the mean size, and at most 0.11 eV), and the change in the work of separation by 0.07 eV on average (8% of the mean size, and at most 0.18 eV). Harder searches on other potentials found a form over 0.05 eV lower, in the bulk or at the interface, in none of 20 random cases, and on the faces in 4 of 20. None of those tests had a compound wire or SiO2. In MoSi2 and WSi2 a defect's energy can converge slowly with the cell's size. So a weak binding's sign may differ at a lower coverage. ", "lab_check": "Too few measurements could be compared to pass or fail our segregation energies at interfaces. Against the only one, a loosely measured enthalpy at Al's interface with Al₂O₃, r²SCAN bound the guest too weakly, by 57% of the measured size.", "clean_interface": {"method": "r²SCAN", "surface_cells_of_wire_and_partner": [9, 7], "angle_between_their_shortest_lattice_vectors_deg": 19.0, "wire_strain_percent": 0, "partner_principal_strains_percent": [4.4, 4.0], "wire_thickness_A": 11.6, "partner_thickness_A": 11.3, "wire_atoms_in_a_full_layer": 27, "wire_atoms_added_at_the_interface": 6, "wires_outer_layers": [{"atoms": 6, "spacing_from_the_partners_first_layer_A": 0.84}, {"atoms": 27, "spacing_from_the_partners_first_layer_A": 2.99}], "pairs_across_the_interface": {"Mo-O": {"shortest_A": 1.95, "within_2.64_A": {"pairs_per_nm2": 2.5, "mean_A": 2.26}}, "Mo-Si": {"shortest_A": 3.43}, "Si-O": {"shortest_A": 1.62, "within_2.12_A": {"pairs_per_nm2": 7.5, "mean_A": 1.64}}, "Si-Si": {"shortest_A": 2.95}}, "work_of_separation_J_m2": 5.44, "parted_face": "The faces keep the interface's own arrangement or number of atoms, so they aren't both perfect.", "work_of_adhesion_against_a_perfect_face_J_m2": 4.83, "work_of_parting_one_layer_within_the_wire_J_m2": 3.98, "bonds_that_the_partners_bare_face_formed_A": {"O-O": [1.45, 1.6, 1.61, 1.61, 1.61, 1.62]}, "partner": "Every layer of it has distorted, by 0.36 to 0.96 Å.", "found_by": "learned potentials' searches over translations and the number of the wire's formula units, with the lowest forms relaxed in r²SCAN. The orientation and termination were chosen, and the interface was kept sharp.", "antisites": "The clean interface already has Mo on a site of the crystal's Si (1.3 Å from the plane). Sites here are named by their atoms in the clean cell. So a guest or vacancy in such an atom's place is really on the other sublattice, and its binding includes that antisite's removal, while the other element in its place restores the crystal's order."}, "in_the_perfect_crystal": [{"form": "in place of Si", "r²SCAN": {"site_without_the_guest": {"neighbours": "9 Si at a mean 2.88 Å and 5 Mo at a mean 2.60 Å", "Voronoi_volume_A3": 13.4}, "guest_to_neighbours_A": {"Si": [2.51, 2.51, 2.51, 2.51, 2.53], "Mo": [2.65, 2.7, 2.7, 2.7, 2.7]}, "guest_Voronoi_volume_A3": 13.1, "largest_move_of_the_host_A": 0.1, "guest_Bader_charge_e": -0.18}}], "at_the_interface": [{"form": "in place of Si, 1.7 Å from the plane", "such_places_per_nm2": 0.63, "r²SCAN": {"site_without_the_guest": {"neighbours": "5 Si at a mean 2.64 Å, 4 Mo at a mean 2.60 Å and 2 O at a mean 3.44 Å", "Voronoi_volume_A3": 15.9}, "guest_to_neighbours_A": {"Si": [2.35, 2.43, 2.44, 2.82], "Mo": [2.57, 2.69, 2.76, 2.82], "O": [3.18, 3.35]}, "guest_Voronoi_volume_A3": 16.1, "largest_move_of_the_host_A": 0.2, "guest_Bader_charge_e": -0.23, "segregation_energy_eV": -0.65}}, {"form": "in place of Si, 1.7 Å from the plane", "such_places_per_nm2": 0.63, "r²SCAN": {"site_without_the_guest": {"neighbours": "6 Si at a mean 2.78 Å and 4 Mo at a mean 2.61 Å", "Voronoi_volume_A3": 17.1}, "guest_off_that_site_A": 0.34, "guest_to_neighbours_A": {"Si": [2.58, 2.59, 2.62, 2.7, 2.78], "Mo": [2.62, 2.71, 2.77, 2.94], "O": [3.4, 3.43, 3.84, 4.19]}, "guest_Voronoi_volume_A3": 17.9, "largest_move_of_the_host_A": 0.12, "guest_Bader_charge_e": -0.03, "segregation_energy_eV": -0.56}}, {"form": "in place of Si, 1.8 Å from the plane", "such_places_per_nm2": 0.63, "r²SCAN": {"site_without_the_guest": {"neighbours": "6 Si at a mean 2.72 Å, 4 Mo at a mean 2.60 Å and 1 O at a mean 2.89 Å", "Voronoi_volume_A3": 14.5}, "guest_to_neighbours_A": {"Si": [2.42, 2.55, 2.56, 2.65, 2.75], "O": [2.68], "Mo": [2.69, 2.7, 2.73, 2.78]}, "guest_Voronoi_volume_A3": 14.7, "largest_move_of_the_host_A": 0.11, "guest_Bader_charge_e": 0.02, "segregation_energy_eV": -0.39}}, {"form": "in place of Si, 1.8 Å from the plane", "such_places_per_nm2": 0.63, "r²SCAN": {"site_without_the_guest": {"neighbours": "7 Si at a mean 2.85 Å, 4 Mo at a mean 2.61 Å and 2 O at a mean 3.54 Å", "Voronoi_volume_A3": 15.8}, "guest_to_neighbours_A": {"Si": [2.46, 2.51, 2.66, 2.74, 3.05], "Mo": [2.7, 2.71, 2.72, 2.81], "O": [2.94]}, "guest_Voronoi_volume_A3": 16.1, "largest_move_of_the_host_A": 0.13, "guest_Bader_charge_e": 0.02, "segregation_energy_eV": -0.38}}, {"form": "in place of Si, 1.7 Å from the plane", "such_places_per_nm2": 0.63, "r²SCAN": {"site_without_the_guest": {"neighbours": "5 Si at a mean 2.74 Å, 5 Mo at a mean 2.63 Å and 2 O at a mean 3.54 Å", "Voronoi_volume_A3": 16.1}, "guest_to_neighbours_A": {"Si": [2.43, 2.46, 2.54, 2.7], "Mo": [2.68, 2.72, 2.73, 2.73, 2.9], "O": [3.07, 3.55]}, "guest_Voronoi_volume_A3": 16.5, "largest_move_of_the_host_A": 0.4, "guest_Bader_charge_e": -0.18, "segregation_energy_eV": -0.25}}, {"form": "in place of Si, 1.7 Å from the plane", "such_places_per_nm2": 0.63, "r²SCAN": {"site_without_the_guest": {"neighbours": "4 Si at a mean 2.61 Å and 4 Mo at a mean 2.62 Å", "Voronoi_volume_A3": 17.4}, "guest_off_that_site_A": 0.33, "guest_to_neighbours_A": {"Si": [2.48, 2.49, 2.55, 2.82], "Mo": [2.74, 2.76, 2.78, 2.94]}, "guest_Voronoi_volume_A3": 18.1, "largest_move_of_the_host_A": 0.15, "guest_Bader_charge_e": 0.02, "segregation_energy_eV": -0.25}}, {"form": "in place of Si, 1.7 Å from the plane (the roomiest site)", "such_places_per_nm2": 0.63, "r²SCAN": {"site_without_the_guest": {"neighbours": "5 Mo at a mean 2.63 Å, 5 Si at a mean 2.86 Å and 2 O at a mean 3.64 Å", "Voronoi_volume_A3": 17.9}, "guest_to_neighbours_A": {"Si": [2.45, 2.68, 2.71], "Mo": [2.63, 2.69, 2.76, 2.78, 2.87], "O": [3.19, 3.94]}, "guest_Voronoi_volume_A3": 19.1, "largest_move_of_the_host_A": 0.19, "guest_Bader_charge_e": -0.15, "segregation_energy_eV": 0.05}}, {"form": "in place of Si, on the plane (the tightest site)", "such_places_per_nm2": 0.63, "r²SCAN": {"site_without_the_guest": {"neighbours": "2 O at a mean 1.62 Å", "Voronoi_volume_A3": 14.1}, "guest_off_that_site_A": 1.0, "guest_to_neighbours_A": {"O": [1.82, 2.1], "Si": [2.31, 2.36]}, "guest_Voronoi_volume_A3": 15.0, "largest_move_of_the_host_A": 0.9, "guest_Bader_charge_e": 0.35, "segregation_energy_eV": 1.72}}], "lowest_form": {"segregation_energy_eV": {"r²SCAN": -0.65, "PBEsol": -0.61, "RPBE": -0.61}, "agreement": "The methods agree on the sign. In r²SCAN, PBEsol and RPBE the interface binds the guest. They span 0.04 eV, or 6% of the largest."}, "cohesion": {"method": "The cell is parted between its two materials by 13 Å of vacuum, with a dipole correction, and relaxed. The change in the work of separation is the guest's energy on the faces less that in its lowest form at the interface (Rice and Wang's measure), so a positive one strengthens it and a negative one embrittles it. This is ideal brittle parting, with no plasticity, and it matters only as far as the guest gathers there. r²SCAN relaxed 8 of the potential's forms on the faces. The two materials stay joined at the cell's second interface.", "lab_check": "This sort missed its lab check, of the sign of a guest's effect on adhesion. With the guest in the lowest form that counted on either face, r²SCAN (in some cases r²SCAN+rVV10) had the right sign in 12 of 13 cases where it lowers a measured adhesion, and in 6 of 11 where it raises one (3 of 11 before we found values on oxides' faces unsound, and stopped counting them). With the guest kept on the wire's face those were 9 of 13 and 9 of 11. Most of the measurements are loose, and a bare face can be far more reactive than a real one.", "doubts": ["The bare oxygen-rich face is far more reactive than a real one, and the lowest way of pairing its oxygens wasn't searched for.", "Some of these results are doubtful; see the notes after them."], "with_the_guest_on_the_face_of_the_wire": {"form": "in place of Si, 0.4 Å beneath the outermost plane of the face of MoSi2, though open to the vacuum", "r²SCAN": {"site_without_the_guest": {"neighbours": "4 Si at a mean 2.47 Å and 2 Mo at a mean 3.06 Å"}, "guest_off_that_site_A": 0.35, "guest_to_neighbours_A": {"Si": [2.3, 2.32, 2.35, 2.35], "Mo": [2.8, 2.95]}, "largest_move_of_the_host_A": 0.33, "guest_Bader_charge_e": -0.15, "change_in_work_function_eV": -0.04, "segregation_energy_eV": -1.72}, "change_in_work_of_separation_eV_per_guest": {"r²SCAN": -1.07, "PBEsol": -1.05, "RPBE": -0.94}, "at_this_coverage": {"r²SCAN": {"J_m2": -0.11, "percent_of_the_clean_work": -2.0}}, "agreement": "The methods agree on the sign. In r²SCAN, PBEsol and RPBE it lowers the work of this parting, which may not be the easiest. They span 0.13 eV, or 12% of the largest."}, "with_the_guest_on_the_face_of_the_other_material": "No value is given. That parting may be the easier one.", "notes_on_the_results": {"doubts": ["Relaxed again without the guest, the host of the form on the MoSi2 ends in another form, 1.26 eV below the clean parted cell in r²SCAN. The guest's energies there count from that host. If it takes that form only once the guest has gone, they're too high by as much.", "The host's moves on the faces count from a stored cell, which moves by up to 0.2 Å with no guest.", "In r²SCAN, PBEsol and RPBE, on the faces, the cell without the guest is magnetic, and the guest can change its moments.", "The clean MoSi2 parts more easily within itself, so this isn't where the joint would break, and its own atoms may also gain by staying on the other face.", "So its faces are metastable, and the value of a guest that disturbs them is unsure by up to about 2.0 eV."]}}, "structure": {"about": "The lowest form at the interface, relaxed in r²SCAN, in Å, from the guest outwards. The interface is normal to z.", "cell": [[13.552, 0.0, 0.0], [6.744, 11.755, 0.0], [-0.234, 0.089, 22.927]], "atoms": "Cu 0.00 0.00 0.00; Si -0.65 -1.36 1.80; Si -2.19 1.02 -0.29; Si 2.19 1.04 -0.24; Mo 0.00 2.56 -0.24; Mo -2.12 -1.64 -0.19; Mo 2.22 -1.61 -0.31; Mo 1.16 0.41 -2.53; Si -1.09 -0.92 -2.44; Si 0.03 -3.03 -0.34; O 0.82 -2.07 2.26; Si -1.07 1.71 -2.50; O -1.06 -0.50 3.14; Si 1.16 -2.19 -2.49; Si 0.23 3.31 2.01; Si 1.19 3.04 -2.43; Mo -3.35 0.39 -2.50; O -2.81 1.54 2.78; Si 3.40 -0.92 -2.47; Mo 2.25 3.74 0.27; Si -2.25 3.76 -0.20; Si -2.03 0.60 3.85; Si -4.38 -0.36 -0.25; Mo -1.10 -3.54 -2.53; Si 3.41 1.70 -2.47; Si 4.57 -0.31 -0.25; O 1.86 3.39 2.56; Si -3.36 -2.22 -2.43; O 3.46 1.26 2.97; Si 0.03 -0.25 -4.75; Si 2.24 -4.19 -0.34; Si 1.69 -2.98 3.32; Si -2.27 -4.19 -0.30; Mo -4.45 2.31 -0.31; Si -4.10 2.15 2.01; O -1.06 1.55 4.73; Si -0.02 5.10 -0.23; Mo 4.56 2.29 -0.25; Mo -1.11 4.35 -2.50; Si -3.36 3.01 -2.49; Si 2.70 2.50 3.67; O -0.61 4.27 3.00; Mo 0.02 2.36 -4.73; Si 4.76 1.31 1.94; Si 4.48 -2.84 -0.25; O 1.59 1.94 4.69; O 2.73 -2.03 4.11; Mo -4.42 -2.90 0.80; Si 2.27 1.05 -4.74; Si -2.24 1.05 -4.79; O 2.58 -4.10 2.55; Mo -2.22 -1.57 -4.78; Mo 2.29 -1.56 -4.75; Mo 3.42 -3.52 -2.51; Mo -0.02 -5.54 -0.34; Si 0.02 -2.87 -4.78; Si 1.16 -4.85 -2.56; O -3.15 -0.15 4.72; O 0.61 -3.73 4.27; O -3.89 -3.41 2.60; Si 0.29 1.69 5.62; Mo 3.41 4.29 -2.48; O -2.05 -3.52 4.57; Si -0.66 -5.81 1.94; Si -5.61 -0.94 -2.45; Mo 5.68 0.37 -2.49; Si 1.16 5.63 -2.47; O -1.98 -5.34 2.77; Si -5.61 1.69 -2.53; Si -3.37 -4.82 -2.51; Si -3.02 -4.37 3.57; Si 2.29 3.67 -4.73; O -0.43 -2.11 6.04; Si -2.22 3.67 -4.78; Si -0.61 -3.54 5.33; O 0.52 0.33 6.44; O 5.89 0.48 2.76; Si 3.92 -4.84 1.95; Si -4.48 -0.25 -4.77; O -5.04 2.73 3.20; Si 4.57 -0.25 -4.78; Si 4.50 4.90 -0.20; Si -2.20 -4.16 -4.77; Si 4.08 -1.85 5.00; O 3.84 3.44 4.33; Si 2.31 -4.17 -4.79; Si -1.17 5.41 4.00; Si 5.67 2.98 -2.49; O -6.37 -1.70 1.96; Si 0.01 4.96 -4.76; Mo -6.70 -1.56 -0.19; Si 6.85 1.01 -0.29; Mo -4.49 2.35 -4.76; Mo 4.55 2.35 -4.74; O 5.41 -1.77 4.05; O 3.89 -0.47 5.82; Si -3.38 5.63 -2.48; Mo -5.61 -3.49 -2.52; Mo 1.17 0.42 -6.97; Mo -4.46 -5.49 -0.33; Si -4.62 -0.28 5.38; Si -4.48 -2.86 -4.76; Si 4.56 -2.86 -4.75; O -2.23 4.69 4.98; Si -0.16 -0.96 7.13; O -5.77 -0.55 4.28; Si -1.11 -0.89 -7.08; O 0.13 2.98 6.59; Mo 0.03 -5.46 -4.77; Si -1.07 1.73 -7.05; Si 1.18 -2.18 -7.01; Si 1.12 3.00 -6.95; Si -6.97 -0.94 3.24; Si 6.86 3.60 -0.25; Mo -3.35 0.43 -7.02; Si -6.62 -4.13 -0.25; Si 3.43 -0.93 -7.04; O -1.59 -0.53 7.74; O 4.17 -3.09 6.04; Si 3.44 1.70 -6.99; O -4.95 1.10 6.17; O -0.52 -4.75 6.40; Mo -1.07 -3.53 -7.09; O -4.53 -1.52 6.41; O -4.04 -5.27 4.46; Si -3.37 -2.11 -7.05; Si 5.04 3.31 5.43; O 4.78 1.99 6.28; Si 4.54 4.95 -4.73; Si 4.41 0.58 6.93; Mo -1.10 4.31 -6.97; Si -3.69 4.86 5.66; Si 5.64 5.59 -2.49; Si 6.79 1.03 -4.79; Si -3.36 3.04 -7.06; Mo -6.73 -1.56 -4.77; O 0.86 -1.53 8.24; O -3.91 3.57 6.57; O 1.74 5.12 6.51; Mo -4.46 -5.48 -4.74; Si -7.85 -2.21 -2.47; Mo 3.42 -3.52 -6.96; Si 0.94 4.08 7.47; Si 1.16 -4.85 -7.03; O 3.24 0.88 8.00; O 6.53 3.16 4.80; O 6.75 4.80 2.86; Si -4.45 2.21 7.24; O -3.19 1.62 8.04; Mo 3.43 4.31 -6.96; O 3.07 -5.50 6.45; Mo 5.69 0.41 -7.04; Si 3.70 -4.19 7.14; Si -2.25 0.53 8.78; Si 6.81 3.66 -4.77; Si -5.62 -0.91 -7.12; Si 1.13 5.62 -7.09; Si -3.35 -4.94 -6.91; Si -5.60 1.71 -7.03; O 2.53 -3.60 8.10; Si -6.71 -4.16 -4.77; O 2.04 3.30 8.37; O -5.47 -4.01 6.28; Si -5.09 -2.78 7.25; O 5.03 4.64 6.32; Si -5.27 -5.39 5.49; Mo 7.92 4.30 -2.52; Si 7.61 3.90 3.87; Si 2.33 0.97 -9.12; Si 5.64 2.99 -7.04; Si -2.20 1.06 -9.19; O 5.76 -0.03 7.57; Si -7.85 -4.80 -2.51; Mo 2.30 -1.57 -9.15; Si 1.67 -2.64 9.08; Mo 0.10 2.41 -9.30; Mo -5.59 -3.54 -6.99; Si -3.35 5.60 -7.07; O -1.04 1.30 9.50; Mo -2.26 -1.49 -9.27; Si 2.69 1.98 9.07; O -0.16 4.94 8.31; Si 0.07 -2.70 -9.31; Si 0.10 -0.21 -9.72; O -3.94 -3.31 8.26; O -6.67 -5.68 4.75; Si 2.26 3.66 -9.01; Si -2.86 -3.79 -8.87; O -2.35 -5.47 8.17; O 1.57 1.26 9.95; Si 8.98 4.94 -0.23; Si 2.34 -4.13 -9.13; O -3.21 -0.29 9.78; Mo -4.51 2.43 -9.16; Si 4.51 -0.35 -9.48; O -6.42 -2.29 8.02; Mo -9.05 -5.41 -0.29; Mo 4.50 2.39 -9.23; O 0.57 -3.47 9.95; Si -2.21 3.56 -9.69; O 2.74 -1.90 10.03; Si -4.49 -0.09 -9.60; Si -3.17 -4.46 9.10; O -8.73 -5.15 3.27; Si 5.68 5.62 -7.08; Si 0.10 1.25 10.66; Si -7.85 -2.21 -7.06; Mo 0.08 -5.54 -9.34; Si -0.07 5.01 -9.64; Si 5.64 5.77 7.28; O -2.11 -3.73 10.07; O 8.64 4.91 4.59; Si 4.53 -2.94 -9.53; O 3.99 2.40 9.94; O -5.86 -0.09 9.33; O 5.35 -1.36 9.74; O -0.69 -2.75 -10.84; Si -7.07 -0.96 8.68; Si 9.06 4.96 -4.75; Mo 7.92 4.33 -6.96; O 0.17 -0.21 -11.41; Si -4.68 -0.40 10.41; O -2.28 5.42 9.83; Mo -6.75 -1.56 -9.23; Mo -8.99 -5.48 -4.74; O 0.19 2.42 -11.29; Si -0.72 -3.78 10.89; Si -7.89 -4.86 -6.97; O 7.84 2.66 8.17; Si 4.49 4.98 -9.51; Si 4.14 -1.61 10.77; Si -4.66 -2.49 -10.41; Mo -4.48 -5.59 -9.25; Si 6.82 1.07 -9.45; O 6.83 5.14 8.20; O 4.11 -0.44 -11.16; Si 6.91 3.72 -9.11; O -4.27 -5.35 9.92; Si -6.87 -4.15 -9.06; O -4.87 -1.92 10.93; O -2.57 3.41 -11.37; O -4.59 0.50 -11.24; Si -3.42 4.75 10.73; O 1.05 5.29 -11.05; Si 7.48 3.94 9.09; O -0.27 -5.27 -11.26; Si 5.11 2.90 10.98; O 4.57 3.86 -10.93; O 5.84 1.64 -10.89; O -8.51 -4.64 7.94; O 6.37 3.50 10.20; O 4.80 -2.95 -11.21; O -4.85 -4.15 -10.90; O -6.85 -4.79 9.97; Si -7.83 -5.66 8.99; Si -5.56 -5.14 10.87; O 8.85 4.40 9.80; Mo -9.02 -5.50 -9.20; Si 9.05 5.06 -9.50; O 9.83 5.67 -11.02"}, "run_times": ["relaxations with the learned potential PET-MAD, which propose the guest's sites, 3 runs (81 to 260 atoms): 48 to 1,485 s each on 16 vCPUs (AMD EPYC).", "r²SCAN relaxation, 3 runs (81 atoms): 49 to 89 s each on 8 vCPUs (AMD EPYC).", "r²SCAN single point, with a search for lower electronic states, in the DFT code, 4 runs (81 atoms): 231 to 803 s each on 8 vCPUs (AMD EPYC, Intel Xeon).", "PBEsol stresses of the perfect crystal, for its lattice, in the DFT code (3 atoms): 20 s on 16 vCPUs (AMD EPYC).", "PBEsol single point, with a search for lower electronic states, in the DFT code, 4 runs (81 atoms): 127 to 1,760 s each on 8 vCPUs (AMD EPYC, Intel Xeon).", "RPBE stresses of the perfect crystal, for its lattice, in the DFT code (3 atoms): 19 s on 16 vCPUs (AMD EPYC).", "RPBE single point, with a search for lower electronic states, in the DFT code, 4 runs (81 atoms): 97 to 288 s each on 8 vCPUs (AMD EPYC, Intel Xeon).", "r²SCAN relaxation, 15 runs (260 atoms): 306 to 2,260 s each on 16 vCPUs (AMD EPYC, Intel Xeon, Intel Xeon 6975P-C, Intel Xeon Platinum 8488C).", "r²SCAN single point, with a search for lower electronic states, in the DFT code, 9 runs (260 atoms): 1,007 to 3,473 s each on 32 vCPUs (AMD EPYC, Intel Xeon).", "PBEsol single point, with a search for lower electronic states, in the DFT code, 7 runs (260 to 432 atoms): 22 to 89 s each on one H100.", "PBEsol single point, with a search for lower electronic states, in the DFT code (260 atoms): 448 s on 32 vCPUs (AMD EPYC).", "RPBE single point, with a search for lower electronic states, in the DFT code, 7 runs (260 to 432 atoms): 24 to 102 s each on one H100.", "RPBE single point, with a search for lower electronic states, in the DFT code (260 atoms): 518 s on 32 vCPUs (Intel Xeon).", "r²SCAN relaxation, in which at least one calculation stopped for want of memory: 2,984 s on 16 vCPUs (Intel Xeon).", "r²SCAN relaxation, 9 runs (260 to 432 atoms): 21 to 135 s each on one H100.", "r²SCAN single point, with a search for lower electronic states, in the DFT code, 6 runs (260 to 432 atoms): 52 to 314 s each on one H100.", "rev-vdW-DF2 stresses of the perfect crystal, for its lattice, in the DFT code (3 atoms): 36 s on 16 vCPUs (Intel Xeon).", "rev-vdW-DF2 single point, with a search for lower electronic states, in the DFT code, 2 runs (81 atoms): 126 to 232 s each on 8 vCPUs (AMD EPYC, Intel Xeon).", "rev-vdW-DF2 single point, with a search for lower electronic states, in the DFT code, 2 runs (432 atoms): 23 to 35 s each on one H100."]}